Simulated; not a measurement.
{"formula": "ScPt6Ga", "space_group": "P4/mmm", "property": "optical response and colour of a metal", "method": {"name": "r²SCAN", "program": "dft", "known_error": "In our tests on 21 metals, its reflectance near 633 nm missed the measured one by 4 percentage points in the median, but by 19 to 28 in copper, TiN and AuAl₂, and in an earlier test by 38 in VN."}, "notes": ["The spectrum is that of independent particles, without local fields or spin–orbit coupling. The free electrons' damping isn't calculated, but taken as 0.1 eV. The transitions between bands are smeared by 0.1 eV, and their lifetimes, which would smooth peaks and dips, are left out.", "A reflectance is a flat surface's at normal incidence, and the colour is that of its mirror reflection in daylight. They and ε are means over polarisations. The film is free-standing and has that mean ε, and the sunlight is AM1.5G. The sphere is far smaller than the wavelength, and a value for a range is a mean over photon energy. The dip is the lowest clear local minimum from 390 to 750 nm, and its place is only rough.", "The lowest plasmon is taken as the first energy at which ε₁ rises through zero with an ε₂ under 2, or under 5 if that zero is sharp. The strongest peak of energy loss can lie far higher. Over 8 eV ε₁ often grazes zero, so the plasmon can be many eV wide, and another zero could have counted. Its energy hasn't been tested against measurement."], "structure": {"cell": {"a": 3.956, "c": 7.845}, "sites": [["Sc", "1a", 0, 0, 0], ["Pt", "1c", 0.5, 0.5, 0], ["Pt", "1d", 0.5, 0.5, 0.5], ["Pt", "4i", 0, 0.5, 0.2544], ["Ga", "1b", 0, 0, 0.5]], "relaxed_in": "r²SCAN", "starting_structure": "a calculated one from the Alexandria database"}, "values": {"unscreened_plasma_energy_of_free_electrons_eV": 4.62, "polarisation_of_plasmon_and_onset": "none, as they are those of the mean ε", "lowest_plasmon_eV": 21.11, "interband_onset_eV": null, "reflectance_percent": {"450 nm": 61, "550 nm": 55, "633 nm": 57, "650 nm": 56}, "permittivity_at_633_nm": {"ε1": 7.7, "ε2": 29}, "dip_in_reflectance": {"wavelength_nm": 740, "reflectance_percent": 54}, "interband_ε2": {"0.5 eV": 14, "0.75 eV": 25, "1 eV": 33, "1.25 eV": 35, "1.5 eV": 27, "2 eV": 28, "3 eV": 19, "5 eV": 9.6}, "colour_CIELAB": {"L*": 80, "a*": 2, "b*": -5, "C*": 5}, "sunlight_absorbed_by_an_opaque_piece_percent": 42, "daylight_through_a_10_nm_film_percent": 15, "width_of_hyperbolic_range_eV": 0.0, "absorption_of_a_small_sphere_in_water_um2_per_um3": {"400 to 700 nm": 9.2, "700 to 1350 nm": 4.1}, "mean_interband_ε2_from_800_to_2500_nm": 28}, "ground_state": {"method": "r²SCAN", "program": "dft", "energy_above_hull_meV_per_atom": 0, "magnetic_order": "none"}, "notes_on_the_results": {"notes": ["The mean ε₁ first rises through zero at 0.72 eV, but with an ε₂ of 29 that is too damped to count as a plasmon. The lowest zero that is sharp, or has little loss, is the plasmon at 21.11 eV.", "Up to 8 eV, the mean ε₂ of the transitions between bands has local peaks of 37 at 1.2 eV and 30 at 2.7 eV. It is already over 1 at 0.3 eV, the lowest energy that is looked at, so no onset is given. A clear window, in which it stays under 1 just above the plasmon, is looked for only where the plasmon lies under 5 eV.", "At 633 nm, depending on the polarisation, it reflects 56% across c and 59% along c, a contrast of 3 points.", "The absorption of a small sphere of it in water has no strong, clear peak between 0.5 and 5 eV, but rises to 57 μm² per μm³ by 5 eV. The sphere's plasmon needs ε₁ near −3.5 and a small ε₂.", "From 1.35 eV to 1.52 eV, ε₁ is negative for one polarisation and positive for another, and that is the widest of several such stretches. But to count as hyperbolic it has to be larger in size than ε₂ in both, and no such range is 0.05 eV wide. Within that stretch it comes nearest at 1.44 eV, where ε is 8.8 + 25i across c and −1.2 + 35i along c."]}, "run_times": {"this_property": ["r²SCAN single point with independent-particle optics (8 atoms, 486 k-points, 140 bands, k·p interpolation between the k-points): 94 s on 4 vCPUs (AMD EPYC)."]}}